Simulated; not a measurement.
{"formula": "RbAgPu2Te4", "space_group": "Cmcm", "property": "electric field gradients and quadrupole couplings", "method": {"name": "r²SCAN+rVV10", "program": "dft", "known_error": "In our tests on 74 crystals, none a known magnet or with a U, 83 quadrupole couplings lay typically 10% from the measured ones, but small ones can be far off, and in four salts with nearly degenerate d orbitals Fe's Mössbauer splittings were mostly 1.6 to 3 times too large."}, "notes": ["The gradients are for atoms at rest. Vzz is the tensor's principal value of largest size. A coupling is the size of eQVzz/h, for the isotope's tabulated quadrupole moment Q (Stone, IAEA, INDC(NDS)-0833, 2021). A site's number counts its element's sites in the structure's order.", "Spin–orbit coupling is left out, which can move the gradients at and beside Pu and Te. In our tests it moved some heavy elements' by next to nothing, and Bi's in Bi₂Se₃ by over half.", "The gradients are those of the magnetic state, whose order, uneven filling of the orbitals or slight distortion can give a site a gradient or an asymmetry that the structure's symmetry forbids. Where it makes a site's atoms differ, the largest is given. An NQR line leaves out the hyperfine field of that order, which would split it.", "The remaining notes are on the crystal's structure and ground state.", "A partly filled 5f shell has several states in r²SCAN, and a calculation can end in one that is up to 0.1 eV per atom above the lowest, with another gap and another ranking of the magnetic orders.", "r²SCAN+rVV10 can choose the wrong magnetic order, or give one to a crystal that really has none."], "caution": "Some of these results are doubtful; see the notes after them.", "structure": {"cell": {"a": 4.532, "b": 15.471, "c": 15.621}, "sites": [["Rb", "4c", 0, 0.1217, 0.25], ["Ag", "4c", 0, 0.8442, 0.25], ["Pu", "8f", 0, 0.3697, 0.065], ["Te", "4a", 0, 0, 0], ["Te", "4c", 0, 0.4474, 0.25], ["Te", "8f", 0, 0.2634, 0.607]], "relaxed_in": "r²SCAN+rVV10", "starting_structure": "a calculated one from the Alexandria database"}, "values": {"sites": {"Rb": {"Vzz_1e21_V_per_m2": 0.92, "asymmetry": 0.47, "Vzz_axis": "along c", "isotope": "87Rb", "quadrupole_coupling_size_MHz": 2.98, "highest_NQR_line_MHz": 1.55}, "Ag": {"Vzz_1e21_V_per_m2": -3.08, "asymmetry": 0.94}, "Pu": {"Vzz_1e21_V_per_m2": null}, "Te1": {"Vzz_1e21_V_per_m2": -7.72, "asymmetry": 0.4}, "Te2": {"Vzz_1e21_V_per_m2": 14.4, "asymmetry": 0.75}, "Te3": {"Vzz_1e21_V_per_m2": 11.2, "asymmetry": 0.09}}}, "ground_state": {"method": "r²SCAN+rVV10", "program": "dft", "energy_above_hull_meV_per_atom": 0, "magnetic_order": "antiferromagnetic"}, "notes_on_the_results": {"notes": ["In 10²¹ V/m², Vzz comes out as +9.11 (asymmetry 0.32) at Pu. That isn't given as a value, since the f shell may be partly filled, and this calculation can't be relied on for which of its orbitals are filled.", "Where the asymmetry is near 1, Vzz's sign and axis say little.", "The remaining notes are on the crystal's structure and ground state.", "The ground state's moments on plutonium are the spins alone, without the orbital moments that spin–orbit coupling brings. The real moments on plutonium, and their order, may be quite different, or they may vanish.", "In r²SCAN+rVV10, a gap as narrow as this crystal's is often half the real one, or less."]}, "run_times": {"this_property": ["r²SCAN+rVV10 single point with electric field gradients (16 atoms, 80 k-points, spin-polarised): 3.4 min on 16 vCPUs (Intel Xeon)."]}}